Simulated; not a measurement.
{"formula": "BaSr3Ca4", "space_group": "Immm", "property": "plasma frequency and Fermi velocity", "method": {"name": "r²SCAN", "program": "The DFT code and BoltzTraP2 26.3.1", "known_error": "In our tests on 28 metals, its plasma frequencies missed the measured ones by 13% in the median and were mostly too high, most of all in the magnets Fe and FeSn, at 1.7 and 2.6 times the measured."}, "notes": ["BoltzTraP2 interpolated the bands from 2254 irreducible k-points. The sums over the Fermi surface are at 300 K, without spin–orbit coupling. The plasma frequency is Drude's, unscreened. All electrons are taken to have one mean free path λ, which isn't calculated. Correlations that make electrons heavier are left out.", "These are the figures of the magnetic order that is given, and can change much with that order."], "caution": "The crystal's structure or ground state is in some doubt; see the notes after the results.", "values": {"plasma_frequency_eV": 1.25, "rms_fermi_velocity_1e5_m_per_s": 2.03, "resistivity_times_mean_free_path_1e-16_ohm_m2": 70.7, "lowest_plasma_frequency_eV": 0.83, "highest_plasma_frequency_eV": 1.54, "resistivity_times_mean_free_path_along_best_axis_1e-16_ohm_m2": 48.3, "resistivity_times_mean_free_path_along_worst_axis_1e-16_ohm_m2": 148}, "structure": {"cell": {"a": 3.95, "b": 13.428, "c": 15.306}, "sites": [["Ba", "2a", 0, 0, 0], ["Sr", "2c", 0.5, 0.5, 0], ["Sr", "4j", 0.5, 0, 0.2456], ["Ca", "8l", 0, 0.2498, 0.1326]], "relaxed_in": "r²SCAN", "starting_structure": "a calculated one from the Alexandria database"}, "ground_state": {"method": "r²SCAN", "program": "dft", "energy_above_hull_meV_per_atom": 82, "magnetic_order": "antiferromagnetic"}, "notes_on_the_results": {"notes": ["The plasma frequency is 1.54 eV along b, 1.27 along a and 0.83 along c, with a root mean square of 1.25. On their own k-mesh, these sums have 0.74 states per eV and atom at the Fermi level.", "The resistivity times λ is 48.3 × 10⁻¹⁶ Ω m² along b, 66.9 along a and 148 along c, with a harmonic mean of 70.7.", "The remaining notes are on the crystal's structure and ground state.", "Another structure of this formula, one from Alexandria in space group Pmn2_1, lies 79 meV per atom below the crystal.", "Only some starts reach its moments, and DFT often gives such a metal moments that the real one lacks, so this one's may not be real."]}, "run_times": {"this_property": ["r²SCAN single point with band energies, 14 runs (16 atoms, 126 k-points, spin-polarised): from 88 s (bands at 65 k-points) to 6.0 min (bands at 438 k-points) on 16 vCPUs (Intel Xeon), summing to 48 min.", "BoltzTraP2, band interpolation and Boltzmann transport, 6 runs (16 atoms, 28 bands): from 3 s (28 irreducible k-points) to 36 s (2,254 irreducible k-points) on 4 vCPUs (AMD EPYC), summing to 66 s.", "Together these used 13 vCPU-hours."]}}